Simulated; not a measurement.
{"formula": "Cs2RbBi2Cl9", "space_group": "P321", "property": "refractive index and optical absorption", "method": {"name": "r²SCAN+rVV10 by independent particles, moved to HSE06's gap, without excitons, local fields, phonons or spin–orbit coupling", "program": "dft", "known_error": "In our tests on 54 crystals with direct gaps over 1.2 eV, it missed the refractive index measured below the gap by 3% on average, while Abbe numbers were about a quarter too high, and absorption near the edge was often only half the measured."}, "notes": ["If p, d or f levels of Bi form a band edge, spin–orbit coupling mixes them, which can shrink the spread between polarisations.", "The onsets share the error of HSE06's gap. In our tests on 56 compounds of Tl, Pb or Bi, HSE06 without spin–orbit coupling missed the measured gap by 0.5 eV on average, and was usually too wide.", "The remaining notes are on the crystal's structure and ground state.", "Without spin–orbit coupling, the gap in r²SCAN+rVV10 of a compound of Pb, Bi or Po can be far wider than the real one, as it is in PbTe and Bi₂Te₃.", "With spin–orbit coupling a gap in r²SCAN+rVV10 is usually too narrow, so it needn't be nearer the real one than the gap without."], "caution": "Some of these results are doubtful; see the notes after them.", "structure": {"cell": {"a": 7.523, "c": 9.361}, "sites": [["Cs", "2d", "1/3", "2/3", 0.3409], ["Rb", "1a", 0, 0, 0], ["Bi", "2d", "1/3", "2/3", 0.8105], ["Cl", "3e", 0.453, 0, 0], ["Cl", "6g", 0.152, 0.8204, 0.6632]], "relaxed_in": "r²SCAN+rVV10", "starting_structure": "a calculated one, made by putting other elements into a structure from the Materials Project or the Crystallography Open Database and relaxing it with the learned potential PET-OMat"}, "values": {"refractive_index_at_long_wavelengths": 1.9, "electronic_permittivity": 3.59, "refractive_index_at_589_nm": 1.96, "birefringence_at_long_wavelengths": 0.001, "birefringence_at_589_nm": 0.0, "abbe_number": 17, "onset_of_direct_absorption_at_1_per_μm_eV": 3.96, "onset_above_band_gap_eV": 0.03, "onset_of_direct_absorption_at_10_per_μm_eV": 4.24, "direct_absorption_at_589_nm_per_μm": 0, "efficiency_of_an_ideal_solar_cell_0.5_μm_thick_by_direct_absorption_percent": 0.0}, "ground_state": {"method": "r²SCAN+rVV10", "program": "dft", "energy_above_hull_meV_per_atom": 15, "magnetic_order": "none"}, "notes_on_the_results": {"notes": ["Every transition is moved up by 0.46 eV, which makes the least direct gap 3.93 eV, as in HSE06. That is also its band gap.", "The transition across r²SCAN+rVV10's least direct gap, at Γ, is allowed: its Kane energy 2|p|²/m is 2.19 eV, as a mean over polarisations (0.00 across c and 6.6 along c).", "Some polarisation reaches 1 per μm at 3.93 eV, and at 4.16 eV all of them do, a spread of 0.23 eV. By axis, it is first reached at 4.16 eV across c and 3.93 eV along c.", "Up to 11 eV, the mean ε₂, smoothed by 0.1 eV, has peaks of 4.4 at 4.6 eV, 3.4 at 5.4 eV, 5.0 at 6.2 eV and 3.3 at 9.5 eV.", "Spin–orbit coupling, which is left out, narrows the least direct gap by 0.96 eV, and may move the onsets by as much. A solar cell's efficiency could be far from this one."]}, "run_times": {"this_property": ["HSE06 single point with band energies (14 atoms, 18 k-points, bands at 2 k-points): 30 s on 16 vCPUs (Intel Xeon).", "r²SCAN+rVV10 single point with independent-particle optics (14 atoms, 36 k-points, 140 bands, k·p interpolation between the k-points): 63 s on 4 vCPUs (Intel Xeon).", "r²SCAN+rVV10 single point with independent-particle optics (14 atoms, 36 k-points, 1 k-point for the optics, 33 empty bands): 42 s on 4 vCPUs (Intel Xeon).", "Together these used 15 vCPU-minutes."]}}